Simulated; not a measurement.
{"formula": "AgBi2CuO2S2", "space_group": "P-4m2", "property": "infrared spectrum", "method": {"name": "r²SCAN, from the harmonic vibrations at Γ and the Born charges", "program": "dft", "known_error": "In our tests of r²SCAN on 200 measured infrared and Raman lines of 41 crystals, half of the frequencies were within 1.6% and nine in ten within 7%, soft ones worst, but no intensity was compared with a measurement."}, "notes": ["By symmetry, the optical modes are 2A1, seen in Raman spectra alone; and 5B2 + 7E, seen in both Raman and infrared spectra.", "Only a few kinds of bond are examined in naming a mode's motion, so it may also stretch others.", "The lines are at their harmonic, transverse frequencies, and a negative one is imaginary. Stability away from Γ wasn't calculated. Intensities are areas, averaged over directions and for a mole of the formula as it's written. A relative one has the largest as 100, and is null where symmetry forbids the line. Brackets give the direction of the field that is absorbed. Only the main shares of the kinetic energy are given.", "The remaining notes are on the crystal's structure and ground state.", "r²SCAN binds monovalent Cu in oxides too weakly against divalent Cu and the metal, by about 0.1 eV for each Cu atom in our test against measurement. So it makes Cu₂O unstable against CuO and Cu, though the real one is stable.", "The ground state's two gaps alone don't show whether spin–orbit coupling has inverted the bands.", "r²SCAN puts Cu's and Ag's filled d levels too high, so such a compound's gap is typically 0.6 to 1.1 eV too narrow, and can close.", "With spin–orbit coupling a gap in r²SCAN is usually too narrow, unless the bands are inverted, so it needn't be nearer the real one than the gap without."], "caution": "Some of these results are doubtful; see the notes after them.", "structure": {"cell": {"a": 3.895, "c": 8.968}, "sites": [["Ag", "1a", 0, 0, 0], ["Bi", "2g", 0, 0.5, 0.3595], ["Cu", "1b", 0.5, 0.5, 0], ["O", "1c", 0.5, 0.5, 0.5], ["O", "1d", 0, 0, 0.5], ["S", "2g", 0, 0.5, 0.8153]], "relaxed_in": "r²SCAN", "starting_structure": "a calculated one from the Open Quantum Materials Database"}, "values": {"infrared_active_lines": 12, "strongest_line_cm-1": null, "as_calculated_for_the_unstable_structure": {"strongest_line_cm-1": 270, "its_intensity_km_per_mol": 2149, "total_intensity_km_per_mol": 8262, "highest_polar_longitudinal_frequency_cm-1": 513, "lines": [{"frequency_cm-1": -96, "symmetry": "E (⊥ c)", "relative_intensity": 93, "raman_active": true, "kinetic_energy": "S 72%"}, {"frequency_cm-1": -34, "symmetry": "B2 (∥ c)", "relative_intensity": 8, "raman_active": true, "kinetic_energy": "Cu 67%, Ag 22%"}, {"frequency_cm-1": 35, "symmetry": "E (⊥ c)", "relative_intensity": 31, "raman_active": true, "kinetic_energy": "Bi 36%, Ag 30%, Cu 17%"}, {"frequency_cm-1": 63, "symmetry": "E (⊥ c)", "relative_intensity": 1, "raman_active": true, "kinetic_energy": "Bi 99%"}, {"frequency_cm-1": 87, "symmetry": "B2 (∥ c)", "relative_intensity": 5, "raman_active": true, "kinetic_energy": "Bi 34%, Ag 29%, Cu 23%"}, {"frequency_cm-1": 113, "symmetry": "E (⊥ c)", "relative_intensity": 0, "raman_active": true, "kinetic_energy": "Cu 60%, Ag 32%"}, {"frequency_cm-1": 157, "symmetry": "A1", "relative_intensity": null, "raman_active": true, "kinetic_energy": "Bi 98%"}, {"frequency_cm-1": 170, "symmetry": "B2 (∥ c)", "relative_intensity": 41, "raman_active": true, "kinetic_energy": "S 61%, Ag 33%"}, {"frequency_cm-1": 201, "symmetry": "E (⊥ c)", "relative_intensity": 39, "raman_active": true, "kinetic_energy": "S 80%"}, {"frequency_cm-1": 264, "symmetry": "A1", "relative_intensity": null, "raman_active": true, "kinetic_energy": "S 98%"}, {"frequency_cm-1": 270, "symmetry": "E (⊥ c)", "relative_intensity": 100, "raman_active": true, "kinetic_energy": "O 84%", "motion": "stretches Bi–O"}, {"frequency_cm-1": 369, "symmetry": "B2 (∥ c)", "relative_intensity": 0, "raman_active": true, "kinetic_energy": "O 100%", "motion": "stretches Bi–O"}, {"frequency_cm-1": 433, "symmetry": "E (⊥ c)", "relative_intensity": 0, "raman_active": true, "kinetic_energy": "O 99%", "motion": "stretches Bi–O"}, {"frequency_cm-1": 443, "symmetry": "B2 (∥ c)", "relative_intensity": 64, "raman_active": true, "kinetic_energy": "O 88%", "motion": "stretches Bi–O"}]}}, "ground_state": {"method": "r²SCAN", "program": "dft", "energy_above_hull_meV_per_atom": 38, "magnetic_order": "none"}, "notes_on_the_results": {"notes": ["The second strongest line, at 96i cm⁻¹, is 93% as strong as the strongest, so a small error could make them change places. No line or strength counts as a value, since the structure is unstable.", "The Born charges, as means over directions and each element's atoms, are 1.08 for Ag, 5.81 for Bi, 1.25 for Cu, −3.85 for O and −3.13 for S.", "An imaginary frequency means that in r²SCAN the crystal would distort along that vibration. Moving the atoms along the vibration at 96i cm⁻¹ would lower the space group to Pm or C2, or further, depending on how its components are combined.", "Spin–orbit coupling may invert the bands, and these values, which leave it out, could then be far off."]}, "run_times": {"this_property": ["r²SCAN DFPT Γ-point phonons, permittivity and Born charges with their ground state (8 atoms, 192 k-points, further k-points of its own for the field's response): 60 s on 16 vCPUs (Intel Xeon)."]}}